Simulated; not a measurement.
{"formula": "Nb3W4Cr", "space_group": "P4/mmm", "property": "relaxed structure and formation energy", "method": {"name": "r²SCAN", "program": "our DFT code", "known_error": "On alloys and other crystals with few anions or none in our tests, it missed measured formation enthalpies by 0.05 eV per atom and volumes by 1.5% on average. Its competing phases and elements may have used any of our builds. Put on one zero, their energies agreed within 0.13 meV per atom in nine of ten, but about one magnetic run in fifty ended in another state."}, "notes": ["A learned potential took the relaxation's first steps, and DFT finished it. No distortion of lower symmetry was looked for, except any that an order of spins or orbitals brings, so the crystal may be unstable against one.", "The values with spin–orbit coupling rest on a further run, with no atom moved. All the others leave it out. In our tests on six compounds, our DFT code and VASP differed by 0.01 eV per atom on average in the coupling's effect on the formation energy.", "The hull is built from a list of measured and predicted phases of these elements, in the same method. Most of those were relaxed by a learned potential and then loosely by DFT, which in a few left the potential's cell as it was.", "In our tests the cohesive energies of 22 transition metals missed by 0.4 eV per atom on average, and a compound carries its elements' errors in proportion.", "The states at the Fermi level are averaged over about 0.1 eV.", "A label such as Nb1 counts that element's sites, in the structure's order.", "The formation energy is relative to bcc Nb, bcc W and antiferromagnetic bcc Cr.", "Our list of phases has no other structure of this formula, so none was compared.", "r²SCAN puts the magnetic metals Cr, Fe and Co too low in energy beside many of their compounds, so one that has been made can seem unstable, most of all where that element is among its competing phases. In our tests, the formation energies of CoSb, Co₂P, Zr₂Co, HfCo₂, FeGe, FeSi and Cr₃Si lay about 0.1 to 0.2 eV per atom above measured ones, but those of Pt's alloys with Cr or Fe (CrPt₃, FePt, FePt₃ and Fe₃Pt) lay about as far below."], "structure": {"cell": {"a": 3.174, "c": 12.749}, "sites": [["Nb", "1a", 0, 0, 0], ["Nb", "2g", 0, 0, 0.2558], ["W", "2h", 0.5, 0.5, 0.1291], ["W", "2h", 0.5, 0.5, 0.3858], ["Cr", "1b", 0, 0, 0.5]], "relaxed_in": "r²SCAN", "before_relaxation": {"source": "a calculated one from the Alexandria database", "space_group": "P4/mmm", "cell": {"a": 3.194, "c": 12.813}, "sites": [["Nb", "1a", 0, 0, 0], ["Nb", "2g", 0, 0, 0.2561], ["W", "2h", 0.5, 0.5, 0.129], ["W", "2h", 0.5, 0.5, 0.3856], ["Cr", "1b", 0, 0, 0.5]]}}, "values": {"formation_energy_eV_per_atom": 0.052, "energy_above_hull_meV_per_atom": 104, "cohesive_energy_eV_per_atom": 6.78, "band_gap_eV": 0.0, "states_at_fermi_level_per_eV_per_atom": 0.47, "unenhanced_sommerfeld_coefficient_mJ_per_K2_per_mol_of_atoms": 1.12, "density_g_per_cm3": 13.78, "volume_Å3_per_atom": 16.06, "magnetic_order": "none", "formation_energy_with_spin_orbit_eV_per_atom": 0.063, "band_gap_with_spin_orbit_eV": 0.0, "states_at_fermi_level_with_spin_orbit_per_eV_per_atom": 0.46, "dimensions_of_bonding": 3, "is_polar": false, "nearest_neighbours_Å": {"W–Cr": 2.68, "Nb–W": 2.77}, "neighbours": {"Nb1": "8 W at 2.78 Å and 6 Nb (4 at 3.17 and 2 at 3.26 Å)", "Nb2": "8 W (4 at 2.77 and 4 at 2.79 Å), 1 Cr at 3.11 Å and 5 Nb (4 at 3.17 and 1 at 3.26 Å)", "W1": "8 Nb (4 at 2.77 and 4 at 2.78 Å) and 6 W (4 at 3.17, 1 at 3.27 and 1 at 3.29 Å)", "W2": "4 Cr at 2.68 Å, 4 Nb at 2.79 Å and 6 W (1 at 2.91, 4 at 3.17 and 1 at 3.27 Å)", "Cr": "8 W at 2.68 Å and 2 Nb at 3.11 Å"}, "shortest_distances_of_other_pairs_Å": {"Cr–Cr": 3.17}, "lowest_mixture_of_other_formulas": [{"formula": "NbW", "space_group": "Fd-3m", "share_of_atoms": 0.625, "formation_energy_eV_per_atom": -0.058, "structure_is_from": "OQMD"}, {"formula": "NbW3", "space_group": "Fm-3m", "share_of_atoms": 0.25, "formation_energy_eV_per_atom": -0.062, "structure_is_by_analogy": true}, {"formula": "Cr", "share_of_atoms": 0.125}], "energy_above_that_mixture_meV_per_atom": 104}, "notes_on_the_results": {"notes": ["No lower state came from starting with parallel or opposed spins."]}, "run_times": {"relaxation_and_ground_state": ["The learned potential PET-OMat, first guess at the structure, which DFT may not use (8 atoms): 8 s on 4 vCPUs (AMD EPYC).", "Our DFT code, r²SCAN single point, 10 runs: from 4 s (8 atoms, 256 k-points, light settings) to 38 s (16 atoms, 128 k-points, spin-polarised, light settings) on 4 vCPUs, summing to 2.6 min.", "Our DFT code, r²SCAN single point, 3 runs (spin-polarised, light settings): from 8 s (16 atoms, 128 k-points) to 22 s (32 atoms, 64 k-points) on 16 vCPUs (AMD EPYC), summing to 47 s.", "Our DFT code, r²SCAN relaxation (8 atoms, 288 k-points, 5 steps): 9 s on 4 vCPUs (AMD EPYC).", "Our DFT code, r²SCAN relaxation, 3 runs: from 9 s (8 atoms, 676 k-points, 4 steps) to 38 s (16 atoms, 128 k-points, spin-polarised, 7 steps) on 16 vCPUs (AMD EPYC), summing to 77 s.", "Our DFT code, r²SCAN single point, 2 runs (spin-polarised, light settings): 44 s (8 atoms, 256 k-points) and 60 s (16 atoms, 128 k-points) on 4 vCPUs.", "Our DFT code, r²SCAN single point with band energies (8 atoms, 324 k-points, bands at 198 k-points): 6 s on 16 vCPUs (AMD EPYC).", "Our DFT code, r²SCAN single point with density of states (8 atoms, 243 k-points, 1,944-point k-mesh for the density of states): 9 s on 4 vCPUs (AMD EPYC).", "Our DFT code, r²SCAN+SOC single point with density of states (8 atoms, 243 k-points, 1,944-point k-mesh for the density of states): 31 s on 16 vCPUs (AMD EPYC).", "Together these used 62 vCPU-minutes."]}}